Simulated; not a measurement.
{"formula": "Sr3Rh3Cu8", "space_group": "Immm", "property": "plasma frequency and Fermi velocity", "method": {"name": "r²SCAN", "program": "The DFT code and BoltzTraP2 26.3.1", "known_error": "In our tests on 28 metals, its plasma frequencies missed the measured ones by 13% in the median and were mostly too high, most of all in the magnets Fe and FeSn, at 1.7 and 2.6 times the measured."}, "notes": ["BoltzTraP2 interpolated the bands from 2392 irreducible k-points. The sums over the Fermi surface are at 300 K, without spin–orbit coupling. The plasma frequency is Drude's, unscreened. All electrons are taken to have one mean free path λ, which isn't calculated. Correlations that make electrons heavier are left out."], "values": {"plasma_frequency_eV": 2.4, "rms_fermi_velocity_1e5_m_per_s": 2.79, "resistivity_times_mean_free_path_1e-16_ohm_m2": 27.7, "lowest_plasma_frequency_eV": 1.97, "highest_plasma_frequency_eV": 2.8, "resistivity_times_mean_free_path_along_best_axis_1e-16_ohm_m2": 19.7, "resistivity_times_mean_free_path_along_worst_axis_1e-16_ohm_m2": 37.8}, "structure": {"cell": {"a": 4.185, "b": 10.084, "c": 12.272}, "sites": [["Sr", "2a", 0, 0, 0], ["Sr", "4i", 0, 0, 0.3212], ["Rh", "2d", 0.5, 0, 0.5], ["Rh", "4h", 0, 0.2226, 0.5], ["Cu", "8l", 0, 0.2754, 0.108], ["Cu", "8l", 0, 0.293, 0.3031]], "relaxed_in": "r²SCAN", "starting_structure": "a calculated one from the Alexandria database"}, "ground_state": {"method": "r²SCAN", "program": "dft", "energy_above_hull_meV_per_atom": 124, "magnetic_order": "none"}, "notes_on_the_results": {"notes": ["The plasma frequency is 2.80 eV along c, 2.35 along a and 1.97 along b, with a root mean square of 2.40. On their own k-mesh, these sums have 0.52 states per eV and atom at the Fermi level.", "The resistivity times λ is 19.7 × 10⁻¹⁶ Ω m² along c, 32.1 along a and 37.8 along b, with a harmonic mean of 27.7."]}, "run_times": {"this_property": ["r²SCAN single point with band energies, 13 runs (14 atoms, 160 k-points): from 19 s (bands at 60 k-points) to 74 s (bands at 598 k-points) on 16 vCPUs, summing to 9.5 min.", "BoltzTraP2, band interpolation and Boltzmann transport, 5 runs (14 atoms, 8 bands): from 3 s (60 irreducible k-points) to 37 s (2,392 irreducible k-points) on 4 vCPUs (AMD EPYC), summing to 57 s.", "Together these used 2.6 vCPU-hours."]}}